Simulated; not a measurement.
{"formula": "Zr2PdZn2", "space_group": "C2/m", "property": "plasma frequency and Fermi velocity", "method": {"name": "r²SCAN", "program": "The DFT code and BoltzTraP2 26.3.1", "known_error": "In our tests on 28 metals, its plasma frequencies missed the measured ones by 13% in the median and were mostly too high, most of all in the magnets Fe and FeSn, at 1.7 and 2.6 times the measured."}, "notes": ["BoltzTraP2 interpolated the bands from 2573 irreducible k-points. The sums over the Fermi surface are at 300 K, without spin–orbit coupling. The plasma frequency is Drude's, unscreened. All electrons are taken to have one mean free path λ, which isn't calculated. Correlations that make electrons heavier are left out."], "caution": "The crystal's structure or ground state is in some doubt; see the notes after the results.", "values": {"plasma_frequency_eV": 3.08, "rms_fermi_velocity_1e5_m_per_s": 2.9, "resistivity_times_mean_free_path_1e-16_ohm_m2": 16.3, "lowest_plasma_frequency_eV": 2.78, "highest_plasma_frequency_eV": 3.58, "resistivity_times_mean_free_path_along_best_axis_1e-16_ohm_m2": 12.1, "resistivity_times_mean_free_path_along_worst_axis_1e-16_ohm_m2": 20.2}, "structure": {"cell": {"a": 9.966, "b": 4.4, "c": 8.606, "beta": 110.09}, "sites": [["Zr", "4i", 0.0255, 0, 0.339], ["Zr", "4i", 0.1734, 0, 0.0887], ["Pd", "4i", 0.267, 0, 0.6737], ["Zn", "4i", 0.3652, 0, 0.4251], ["Zn", "4i", 0.4722, 0, 0.1276]], "relaxed_in": "r²SCAN", "starting_structure": "a calculated one from the Alexandria database"}, "ground_state": {"method": "r²SCAN", "program": "dft", "energy_above_hull_meV_per_atom": 104, "magnetic_order": "none"}, "notes_on_the_results": {"notes": ["The plasma frequency is 3.58 eV at 13° from a, 2.79 along b and 2.78 at 13° from the normal to the ab plane, with a root mean square of 3.08. On their own k-mesh, these sums have 0.76 states per eV and atom at the Fermi level.", "The resistivity times λ is 12.1 × 10⁻¹⁶ Ω m² at 11° from a, 19.4 at 11° from the normal to the ab plane and 20.2 along b, with a harmonic mean of 16.3.", "The remaining notes are on the crystal's structure and ground state.", "Started from a learned potential's guess instead, DFT relaxes the crystal into another form, with space group C2/m and 17.99 Å³ per atom, which is 5 meV per atom lower, and which the energy above the hull doesn't count."]}, "run_times": {"this_property": ["r²SCAN single point with band energies, 8 runs (10 atoms, 288 k-points): from 10 s (bands at 320 k-points) to 52 s (bands at 1,286 k-points) on 16 vCPUs, summing to 3.5 min.", "BoltzTraP2, band interpolation and Boltzmann transport, 4 runs (10 atoms, 7 bands): from 4 s (134 irreducible k-points) to 62 s (2,573 irreducible k-points) on 4 vCPUs (Intel Xeon), summing to 78 s.", "Together these used 62 vCPU-minutes."]}}